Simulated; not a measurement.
{"formula": "DyRu2SiC", "space_group": "Cmcm", "property": "optical response and colour of a metal", "method": {"name": "r²SCAN", "program": "our DFT code", "known_error": "In our tests on 21 metals, its reflectance near 633 nm missed the measured one by 4 percentage points in the median, but by 19 to 28 in copper, TiN and AuAl₂, and in an earlier test by 38 in VN."}, "notes": ["The spectrum is that of independent particles, without local fields or spin–orbit coupling. The free electrons' damping isn't calculated, but taken as 0.1 eV. The transitions between bands are smeared by 0.1 eV, and their lifetimes, which would smooth peaks and dips, are left out.", "A reflectance is a flat surface's at normal incidence, and the colour is that of its mirror reflection in daylight. They and ε are means over polarisations. The film is free-standing and has that mean ε, and the sunlight is AM1.5G. The sphere is far smaller than the wavelength, and a value for a range is a mean over photon energy.", "The 4f electrons of Dy are held in the core, so every transition from or to them is missing.", "The lowest plasmon is taken as the first energy at which ε₁ rises through zero with an ε₂ under 2, or under 5 if that zero is sharp. The strongest peak of energy loss can lie far higher. Over 8 eV ε₁ often grazes zero, so the plasmon can be many eV wide, and another zero could have counted. Its energy hasn't been tested against measurement.", "The remaining notes are on the crystal's structure and ground state.", "Dy is calculated as trivalent, with its 4f electrons held in the core, so their moment and levels are left out. Its PAW file is pslibrary's, regenerated with an added f projector that was set by agreement with VASP."], "structure": {"cell": {"a": 3.794, "b": 11.046, "c": 7.105}, "sites": [["Dy", "4c", 0, 0.452, 0.25], ["Ru", "8f", 0, 0.164, 0.0568], ["Si", "4c", 0, 0.7306, 0.25], ["C", "4a", 0, 0, 0]], "relaxed_in": "r²SCAN", "starting_structure": "a calculated one from the Materials Project"}, "values": {"unscreened_plasma_energy_of_free_electrons_eV": 3.47, "least_unscreened_plasma_energy_over_polarisations_eV": 2.89, "polarisation_of_plasmon_and_onset": "along c", "lowest_plasmon_eV": 19.0, "interband_onset_eV": null, "reflectance_percent": {"450 nm": 45, "550 nm": 49, "633 nm": 49, "650 nm": 49}, "permittivity_at_633_nm": {"ε1": 3.4, "ε2": 19}, "interband_ε2": {"0.5 eV": 64, "0.75 eV": 35, "1 eV": 27, "1.25 eV": 22, "1.5 eV": 18, "2 eV": 18, "3 eV": 16, "5 eV": 8.6}, "colour_CIELAB": {"L*": 75, "a*": -2, "b*": 3, "C*": 3}, "sunlight_absorbed_by_an_opaque_piece_percent": 47, "daylight_through_a_10_nm_film_percent": 25, "width_of_hyperbolic_range_eV": 0.0, "absorption_of_a_small_sphere_in_water_um2_per_um3": {"400 to 700 nm": 14, "700 to 1350 nm": 6.8}, "mean_interband_ε2_from_800_to_2500_nm": 30}, "ground_state": {"method": "r²SCAN", "program": "our DFT code", "energy_above_hull_meV_per_atom": 0, "magnetic_order_without_4f_moments": "none"}, "notes_on_the_results": {"notes": ["The free electrons' plasma energy is 3.47 eV (3.4 along a, 2.9 along b and 4.0 along c). The plasmon is given for light polarised along c, where the crystal conducts best. That polarisation's ε₁ first rises through zero at 1.42 eV, but with an ε₂ of 10 that is too damped to count as a plasmon. The lowest zero that is sharp, or has little loss, is the plasmon at 19.00 eV.", "For light polarised along c, the ε₂ of the transitions between bands is already over 1 at 0.3 eV, the lowest energy that is looked at, so no onset is given. A clear window, in which it stays under 1 just above the plasmon, is looked for only where the plasmon lies under 5 eV.", "At 633 nm, by axis, ε is 5.3 + 15i along a, 0.46 + 26i along b and 4.3 + 14i along c. Depending on the polarisation, it reflects 45% along a, 58% along b and 44% along c, a contrast of 14 points.", "The absorption of a small sphere of it in water has no strong, clear peak between 0.5 and 5 eV, but rises to 53 μm² per μm³ by 5 eV. The sphere's plasmon needs ε₁ near −3.5 and a small ε₂.", "From 5.44 eV to 8 eV, the highest that is looked at, ε₁ is negative for one polarisation and positive for another, and that is the widest of several such stretches. But to count as hyperbolic it has to be larger in size than ε₂ in both, and no such range is 0.05 eV wide. Within that stretch it comes nearest at 6.98 eV, where ε is 1.1 + 5.1i along a, −1.3 + 6.1i along b and −0.36 + 6.1i along c."]}, "run_times": {"this_property": ["Our DFT code, r²SCAN single point with independent-particle optics (10 atoms, 384 k-points, 76 empty bands): 12 min on 4 vCPUs (AMD EPYC)."]}}